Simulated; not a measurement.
{"formula": "MgNbNi2", "space_group": "Fm-3m", "property": "Bader charges", "method": {"name": "r²SCAN, with Bader's analysis of the density", "program": "our DFT code", "known_error": "In our tests on over 100 crystals, our DFT code's and VASP's mean charges of an element differed by 0.01 e in the median, and by about 0.3 e at most, in perchlorates, where our DFT code's match a calculation with all the electrons."}, "notes": ["A Bader charge is not an oxidation state: in a salt it's usually smaller, and in an alloy it also counts how the atoms share the space.", "Our own script averages the atoms' charges, and gives any maximum of the density on a bond between two like atoms of a non-metal or metalloid to those atoms.", "Electrons between the atoms, as in an electride, count as an atom's unless the density has a maximum there."], "caution": "The crystal's structure or ground state is in some doubt; see the notes after the results.", "structure": {"cell": {"a": 6.055}, "sites": [["Mg", "4a", 0, 0, 0], ["Nb", "4b", 0.5, 0.5, 0.5], ["Ni", "8c", 0.25, 0.25, 0.25]], "relaxed_in": "r²SCAN", "starting_structure": "a calculated one from the Alexandria database"}, "values": {"mean_charges_e": {"Mg": 1.57, "Nb": 0.9, "Ni": -1.24}, "mean_basin_volumes_Å3": {"Mg": 5.1, "Nb": 15.4, "Ni": 17.5}}, "ground_state": {"method": "r²SCAN", "program": "our DFT code", "energy_above_hull_meV_per_atom": 84, "magnetic_order": "ferromagnetic", "kind_of_order_is_decided_in_this_method": false}, "notes_on_the_results": {"notes": ["The remaining notes are on the crystal's structure and ground state.", "The magnetic order is undecided, since the lowest states are too close to rank with confidence. DFT often gives a metal weak moments that the real one lacks, so this one's may not be real."]}, "run_times": {"this_property": ["Our DFT code, r²SCAN single point with Bader charges (4 atoms, 16×16×16 k-mesh, spin-polarised): 91 s on 4 vCPUs (Intel Xeon)."]}}